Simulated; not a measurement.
{"formula": "KVH2Cl8", "space_group": "P-1", "property": "refractive index and optical absorption", "method": {"name": "r²SCAN+rVV10 by independent particles, moved to HSE06's gap, without excitons, local fields, phonons or spin–orbit coupling", "program": "dft", "known_error": "In our tests on 54 crystals with direct gaps over 1.2 eV, it missed the refractive index measured below the gap by 3% on average, while Abbe numbers were about a quarter too high, and absorption near the edge was often only half the measured."}, "notes": ["Local fields would lower the index and the absorption most for light polarised perpendicular to its layers. In our tests on four layered semiconductors, that index less the one within the layers was 0.2 to 0.6 too high, so a large birefringence may be half the real one, and a small one many times too small or of the wrong sign.", "The onsets share the error of HSE06's gap. We have no test on such crystals, and in our tests on other compounds of early transition metals HSE06 was usually wider than the measured gap, mostly an edge of absorption, by 0.4 to 1.0 eV.", "Coordinates of k are in the reciprocal axes of the conventional cell."], "caution": "The crystal's structure or ground state is in some doubt; see the notes after the results.", "structure": {"cell": {"a": 5.943, "b": 6.052, "c": 8.54, "alpha": 75.2, "beta": 80.02, "gamma": 77}, "sites": [["K", "1a", 0, 0, 0], ["V", "1b", 0, 0, 0.5], ["H", "2i", 0.4585, 0.7115, 0.2748], ["Cl", "2i", 0.142, 0.2184, 0.2603], ["Cl", "2i", 0.0841, 0.2418, 0.634], ["Cl", "2i", 0.3561, 0.7749, 0.5252], ["Cl", "2i", 0.5114, 0.6969, 0.1222]], "relaxed_in": "r²SCAN+rVV10", "starting_structure": "a calculated one from the Alexandria database"}, "values": {"refractive_index_at_long_wavelengths": 2.13, "electronic_permittivity": 4.54, "refractive_index_at_589_nm": 2.83, "refractive_index_at_589_nm_by_polarisation": {"at 52° from a": 2.53, "at 30° from c": 2.55, "at 35° from b": 3.39}, "birefringence_at_long_wavelengths": 0.135, "birefringence_at_589_nm": 0.861, "abbe_number": null, "onset_of_direct_absorption_at_1_per_μm_eV": 1.94, "onset_above_band_gap_eV": 0.01, "onset_of_direct_absorption_at_10_per_μm_eV": 2.02, "direct_absorption_at_589_nm_per_μm": 22, "efficiency_of_an_ideal_solar_cell_0.5_μm_thick_by_direct_absorption_percent": 23.9}, "ground_state": {"method": "r²SCAN+rVV10", "program": "dft", "energy_above_hull_meV_per_atom": 36, "magnetic_order": "none"}, "notes_on_the_results": {"notes": ["Every transition is moved up by 0.82 eV, which makes the least direct gap 1.94 eV, as in HSE06. That is also its band gap, to within 0.02 eV.", "The transition across r²SCAN+rVV10's least direct gap, at a point near k = (0.05, −0.45, 0.01), is weak: its Kane energy 2|p|²/m is 0.04 eV, as a mean over polarisations. No transition at that point up to 3.0 eV higher has a mean Kane energy of 1 eV. But absorption is strong just above that gap, so the transition across the least direct gap doesn't describe the edge.", "Some polarisation reaches 1 per μm at 1.94 eV, and at 2.12 eV all of them do, a spread of 0.18 eV. The first polarisation lies at 18° from a and the last perpendicular to the ab plane, 86° apart.", "Up to 9 eV, the mean ε₂, smoothed by 0.1 eV, has peaks of 4.6 at 2.2 eV, 6.3 at 2.8 eV, 3.1 at 4.9 eV and 4.3 at 6.7 eV.", "Light of 589 nm lies above the direct gap, so the index there is the real part of a complex one, which we haven't tested and which can change fast with the wavelength. The mean index doesn't rise from 656 nm to 486, where it is 2.77 and 2.37, so it has no Abbe number.", "Sunlight (AM1.5G) offers 16.2 mA/cm² above the band gap of 1.93 eV, of which a film 500 nm thick on a mirror, with no reflection at its front, absorbs 15.9. With only the radiative loss of a perfect absorber with that gap, a film's efficiency would be 23.9%.", "The remaining notes are on the crystal's structure and ground state.", "At its size, the gap in r²SCAN+rVV10 is typically 20 to 40% too narrow, by our tests, and can be under half the real one."]}, "run_times": {"this_property": ["HSE06 single point with band energies (12 atoms, 60 k-points, bands at 9 k-points): 25 s on 32 vCPUs (Intel Xeon).", "r²SCAN+rVV10 single point with independent-particle optics (12 atoms, 75 k-points, 99 bands, k·p interpolation between the k-points): 11 s on 16 vCPUs (AMD EPYC).", "r²SCAN+rVV10 single point with independent-particle optics (12 atoms, 75 k-points, 1 k-point for the optics, 24 empty bands): 7 s on 16 vCPUs (AMD EPYC).", "Together these used 18 vCPU-minutes."]}}